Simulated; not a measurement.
{"formula": "SrAu11Ge", "space_group": "C2/m", "property": "electric field gradients and quadrupole couplings", "method": {"name": "r²SCAN", "program": "dft", "known_error": "These runs use's own PAW data, which differ from the ground state's."}, "notes": ["The gradients are for atoms at rest. Vzz is the tensor's principal value of largest size. A coupling is the size of eQVzz/h, for the isotope's tabulated quadrupole moment Q (Stone, IAEA, INDC(NDS)-0833, 2021). A site's number counts its element's sites in the structure's order.", "Spin–orbit coupling is left out, which can move the gradients at and beside Au. In our tests it moved some heavy elements' by next to nothing, and Bi's in Bi₂Se₃ by over half."], "caution": "Some of these results are doubtful; see the notes after them.", "structure": {"cell": {"a": 5.502, "b": 13.242, "c": 7.147, "beta": 104.87}, "sites": [["Sr", "2a", 0, 0, 0], ["Au", "2c", 0, 0, 0.5], ["Au", "4e", 0.25, 0.25, 0], ["Au", "8j", 0.0677, 0.3933, 0.2207], ["Au", "8j", 0.1224, 0.1829, 0.3474], ["Ge", "2d", 0, 0.5, 0.5]], "relaxed_in": "r²SCAN", "starting_structure": "a calculated one from the Alexandria database"}, "values": {"sites": {"Sr": {"Vzz_1e21_V_per_m2": -0.99, "asymmetry": 0.45, "isotope": "87Sr", "quadrupole_coupling_size_MHz": 7.27, "highest_NQR_line_MHz": 1.19}, "Au1": {"Vzz_1e21_V_per_m2": -15.7, "asymmetry": 0.45, "Vzz_axis": "along b", "isotope": "197Au", "quadrupole_coupling_size_MHz": 208, "highest_NQR_line_MHz": 108}, "Au2": {"Vzz_1e21_V_per_m2": 19.8, "asymmetry": 0.71, "Vzz_axis": "at 65° to its shortest bond (to Au)", "isotope": "197Au", "quadrupole_coupling_size_MHz": 262, "highest_NQR_line_MHz": 141}, "Au3": {"Vzz_1e21_V_per_m2": -15.1, "asymmetry": 0.19, "Vzz_axis": "at 33° to its shortest bond (to Ge)", "isotope": "197Au", "quadrupole_coupling_size_MHz": 200, "highest_NQR_line_MHz": 101}, "Au4": {"Vzz_1e21_V_per_m2": -12.5, "asymmetry": 0.58, "Vzz_axis": "at 26° to its shortest bond (to Au)", "isotope": "197Au", "quadrupole_coupling_size_MHz": 166, "highest_NQR_line_MHz": 87.4}, "Ge": {"Vzz_1e21_V_per_m2": -10.4, "asymmetry": 0.16, "isotope": "73Ge", "quadrupole_coupling_size_MHz": 49.2, "highest_NQR_line_MHz": 8.19}}}, "ground_state": {"method": "r²SCAN", "program": "dft", "energy_above_hull_meV_per_atom": 36, "magnetic_order": "none"}, "notes_on_the_results": {"notes": ["By Löwdin's projections in the DFT code, Au1's d orbitals hold 9.70 electrons, and dxy + dx²−y² − (dxz + dyz)/2 − dz² is −0.01, with z along the axis of Vzz; Au2's d orbitals hold 9.73 electrons, and dxy + dx²−y² − (dxz + dyz)/2 − dz² is −0.01, with z along the axis of Vzz; Au3's d orbitals hold 9.71 electrons, and dxy + dx²−y² − (dxz + dyz)/2 − dz² is +0.06, with z along the axis of Vzz. These counts move charge from anions to cations, so they compare only between sites with like neighbours, and to about 0.03 electron. A positive imbalance makes Vzz more positive, but uneven p orbitals, which aren't counted, often outweigh it.", "The gradient at Au1, Au2, Au3 and Au4 is less sure than the known error says. Those of linear gold(I) were 11 to 38% too small, and those of square-planar gold(III) up to 1.9 mm/s off, most of all where the measured one is near zero.", "At Sr and Ge, a coarser mesh of k-points may change the gradient by up to a quarter, or by 0.04 × 10²¹ V/m² where it is small."]}, "run_times": {"this_property": ["r²SCAN single point with electric field gradients (13 atoms, 756 k-points): 68 s on 16 vCPUs (Intel Xeon).", "r²SCAN single point with electric field gradients on a coarser k-mesh as a check (13 atoms, 375 k-points): 56 s on 4 vCPUs (Intel Xeon).", "r²SCAN single point (13 atoms, 420 k-points): 22 s on 16 vCPUs (AMD EPYC).", "Together these used 28 vCPU-minutes."]}}